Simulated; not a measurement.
{"formula": "KAuF5", "space_group": "P-1", "property": "relaxed structure and formation energy", "method": {"name": "r²SCAN", "program": "our DFT code", "known_error": "On oxides and halides in our tests, it missed measured formation enthalpies by 0.07 eV per atom and volumes by 1% on average. Its competing phases and elements may have used any of our builds. Put on one zero, their energies agreed within 0.13 meV per atom in nine of ten, but about one magnetic run in fifty ended in another state."}, "notes": ["The values with spin–orbit coupling rest on a further run, with no atom moved. All the others leave it out. In our tests on six compounds, our DFT code and VASP differed by 0.01 eV per atom on average in the coupling's effect on the formation energy.", "The hull is built from a list of measured and predicted phases of these elements, in the same method. Most of those were relaxed by a learned potential and then loosely by DFT, which in a few left the potential's cell as it was.", "In our tests the cohesive energies of 22 transition metals missed by 0.4 eV per atom on average, and a compound carries its elements' errors in proportion.", "A label such as Au1 counts that element's sites, in the structure's order.", "The formation energy is relative to bcc K, fcc Au and F₂ molecules.", "Our list of phases has no other structure of this formula, so none was compared.", "In our tests on compounds of Rh, Ir, Pd, Pt or Au with oxygen or a halogen, the gap in r²SCAN was typically 30 to 50% narrower than HSE06's, which may itself be too wide.", "With spin–orbit coupling a gap in r²SCAN is usually too narrow, so it needn't be nearer the real one than the gap without."], "structure": {"cell": {"a": 5.495, "b": 5.61, "c": 8.641, "alpha": 100.18, "beta": 103.82, "gamma": 111.2}, "sites": [["K", "2i", 0.2477, 0.5359, 0.7977], ["Au", "1a", 0, 0, 0], ["Au", "1f", 0.5, 0, 0.5], ["F", "2i", 0.1696, 0.3829, 0.0996], ["F", "2i", 0.2021, 0.6997, 0.5091], ["F", "2i", 0.2826, 0.0563, 0.8959], ["F", "2i", 0.2942, 0.9431, 0.2726], ["F", "2i", 0.335, 0.2283, 0.5682]], "relaxed_in": "r²SCAN", "before_relaxation": {"source": "a calculated one from the Alexandria database", "space_group": "P-1", "cell": {"a": 5.591, "b": 5.757, "c": 8.9, "alpha": 98.87, "beta": 104.68, "gamma": 110.06}, "sites": [["K", "2i", 0.2298, 0.5152, 0.7875], ["Au", "1a", 0, 0, 0], ["Au", "1f", 0.5, 0, 0.5], ["F", "2i", 0.1961, 0.3759, 0.0817], ["F", "2i", 0.2031, 0.7135, 0.5157], ["F", "2i", 0.2544, 0.0049, 0.8829], ["F", "2i", 0.2884, 0.9413, 0.2735], ["F", "2i", 0.3424, 0.2368, 0.5636]]}}, "values": {"formation_energy_eV_per_atom": -1.791, "energy_above_hull_meV_per_atom": 21, "cohesive_energy_eV_per_atom": 3.03, "band_gap_eV": 2.04, "gap_is_direct": false, "least_direct_gap_eV": 2.06, "density_g_per_cm3": 4.77, "volume_Å3_per_atom": 16.48, "magnetic_order": "none", "formation_energy_with_spin_orbit_eV_per_atom": -1.819, "band_gap_with_spin_orbit_eV": 1.82, "least_direct_gap_with_spin_orbit_eV": 1.84, "dimensions_of_bonding": 3, "is_polar": false, "nearest_neighbours_Å": {"Au–F": 1.91, "K–F": 2.64}, "neighbours": {"K": "11 F at 2.64 to 3.36 Å", "Au1": "6 F (4 at 1.93 and 2 at 2.66 Å) [AuF₄ square, angles 87 to 93°]", "Au2": "6 F (4 at 1.91 and 2 at 1.92 Å) [AuF₆ octahedron]", "F1 and F3": "1 Au at 1.93 Å and 3 K at 2.80 to 3.04 Å", "F2": "1 Au at 1.91 Å and 2 K at 2.79 and 2.86 Å", "F4": "2 Au at 1.92 and 2.66 Å (163° apart) and 2 K at 3.04 and 3.36 Å", "F5": "1 Au at 1.91 Å and 1 K at 2.64 Å"}, "shortest_distances_of_other_pairs_Å": {"K–Au": 3.71}, "lowest_mixture_of_other_formulas": [{"formula": "KAuF6", "space_group": "R-3", "share_of_atoms": 0.571, "formation_energy_eV_per_atom": -1.697, "structure_is_from": "our own calculations"}, {"formula": "KAuF4", "space_group": "I4/mcm", "share_of_atoms": 0.429, "formation_energy_eV_per_atom": -1.965, "structure_is_from": "the Materials Project"}], "energy_above_that_mixture_meV_per_atom": 21}, "notes_on_the_results": {"notes": ["DFT reaches this structure both by itself and after a learned potential has taken the relaxation's first steps. No distortion of lower symmetry was looked for, except any that an order of spins or orbitals brings, so the crystal may be unstable against one.", "Through its 6 F, each Au shares corners with 2 Au (Au–F–Au 163°). That count leaves out K.", "The KAuF₆ in the mixture lies 6 meV per atom below a measured form, which is in space group R-3m (COD 1510146).", "No moments survive from a start with parallel spins.", "The band gap is indirect, from the zone-boundary point k = (−0.5, 0.5, 0.5) to the zone-boundary point k = (0, 0, 0.5). The least direct gap lies at the zone-boundary point k = (0.5, −0.5, 0). Here k is in the reciprocal axes of the conventional cell."]}, "run_times": {"relaxation_and_ground_state": ["The learned potential PET-MAD, first guess at the structure, which DFT may not use (14 atoms): 14 s on 4 vCPUs (Intel Xeon).", "Our DFT code, r²SCAN single point, 2 runs (14 atoms): 11 s (48 k-points, spin-polarised) and 18 s (196 k-points) on 16 vCPUs (Intel Xeon).", "Our DFT code, r²SCAN single point, 2 runs (14 atoms): 16 s (48 k-points) and 36 s (40 k-points, spin-polarised) on 4 vCPUs (Intel Xeon).", "Our DFT code, r²SCAN relaxation, 2 runs (14 atoms): 5 s (24 k-points, 7 steps) and 12 s (48 k-points, 8 steps) on 16 vCPUs.", "Our DFT code, r²SCAN single point with band energies, 2 runs (14 atoms, 60 k-points): 5 s (bands at 74 k-points) and 18 s (bands at 190 k-points) on 16 vCPUs.", "Our DFT code, r²SCAN+SOC single point with band energies, 2 runs (14 atoms, 48 k-points): 7 s (with a search for the band edges over many further k-points) and 15 s (bands at 12 k-points) on 16 vCPUs.", "Together these used 29 vCPU-minutes."]}}